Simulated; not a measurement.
{"formula": "Pt8In2Sb", "space_group": "P4/mmm", "property": "electric field gradients and quadrupole couplings", "method": {"name": "r²SCAN", "program": "dft", "known_error": "These runs use's own PAW data, which differ from the ground state's."}, "notes": ["The gradients are for atoms at rest. Vzz is the tensor's principal value of largest size. A coupling is the size of eQVzz/h, for the isotope's tabulated quadrupole moment Q (Stone, IAEA, INDC(NDS)-0833, 2021). A site's number counts its element's sites in the structure's order.", "Spin–orbit coupling is left out, which can move the gradients at and beside Pt, In and Sb. In our tests it moved some heavy elements' by next to nothing, and Bi's in Bi₂Se₃ by over half."], "caution": "Some of these results are doubtful; see the notes after them.", "structure": {"cell": {"a": 4.021, "c": 11.586}, "sites": [["Pt", "2e", 0, 0.5, 0.5], ["Pt", "2g", 0, 0, 0.328], ["Pt", "4i", 0, 0.5, 0.1534], ["In", "2h", 0.5, 0.5, 0.3268], ["Sb", "1a", 0, 0, 0]], "relaxed_in": "r²SCAN", "starting_structure": "a calculated one, made by putting other elements into a structure from the Materials Project or the Crystallography Open Database and relaxing it with the learned potential PET-OMat"}, "values": {"sites": {"Pt1": {"Vzz_1e21_V_per_m2": -10.5, "asymmetry": 0.11, "Vzz_axis": "at right angles to c"}, "Pt2": {"Vzz_1e21_V_per_m2": -10.2, "asymmetry": 0.0, "Vzz_axis": "along c"}, "Pt3": {"Vzz_1e21_V_per_m2": 10.9, "asymmetry": 0.37, "Vzz_axis": "along c"}, "In": {"Vzz_1e21_V_per_m2": -0.37, "asymmetry": 0.0, "isotope": "115In", "quadrupole_coupling_size_MHz": 6.83, "highest_NQR_line_MHz": 1.14}, "Sb": {"Vzz_1e21_V_per_m2": null}}}, "ground_state": {"method": "r²SCAN", "program": "dft", "energy_above_hull_meV_per_atom": 0, "magnetic_order": "none"}, "notes_on_the_results": {"notes": ["In 10²¹ V/m², Vzz comes out as −1.57 (asymmetry 0.00) at Sb. That isn't given as a value, since it changes much with the k-points.", "By Löwdin's projections in the DFT code, Pt1's d orbitals hold 9.04 electrons, and dxy + dx²−y² − (dxz + dyz)/2 − dz² is +0.05, with z along the axis of Vzz; Pt2's d orbitals hold 9.07 electrons, and dxy + dx²−y² − (dxz + dyz)/2 − dz² is +0.02, with z along the axis of Vzz; Pt3's d orbitals hold 9.08 electrons, and dxy + dx²−y² − (dxz + dyz)/2 − dz² is −0.04, with z along the axis of Vzz. These counts move charge from anions to cations, so they compare only between sites with like neighbours, and to about 0.03 electron. A positive imbalance makes Vzz more positive, but uneven p orbitals, which aren't counted, often outweigh it.", "The gradient at Pt1, Pt2 and Pt3 is what is left of large parts that cancel.", "At In, a coarser mesh of k-points may change the gradient by up to a quarter, or by 0.04 × 10²¹ V/m² where it is small.", "We haven't compared a gradient at Pt1, Pt2 and Pt3 with measurement, so the known error doesn't cover it."]}, "run_times": {"this_property": ["r²SCAN single point with electric field gradients (11 atoms, 968 k-points): 84 s on 4 vCPUs (Intel Xeon).", "r²SCAN single point with electric field gradients on a coarser k-mesh as a check (11 atoms, 432 k-points): 34 s on 4 vCPUs (Intel Xeon).", "r²SCAN single point (11 atoms, 432 k-points): 28 s on 4 vCPUs (AMD EPYC).", "Together these used 9.7 vCPU-minutes."]}}